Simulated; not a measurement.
{"material": "amorphous SiO₂/largely crystalline HfO₂ with an oxide layer of 50% Sc and 50% Tc", "family": "dipole layers between amorphous silica and largely crystalline hafnia", "design": {"dopant": "Sc", "codopant": "Tc", "share": 50}, "added_cations_1e14_per_cm2": {"Sc": 3.63, "Tc": 3.63}, "method": "Learned potentials made this structure. NEP89 quenched the two films, and PET-MAD relaxed them, and then, with every mass set to 25 u, melted the middle of the stack at 5000 K, held it at 3200 K for 4.5 ps, cooled it to 1400 K in 9 ps and then to 100 K, and relaxed it. r²SCAN at 500 eV (PAW, Γ point, dipole correction) then relaxed it for up to 12 steps, towards 0.12 eV/Å. Atoms tagged 0 stayed where the potentials put them, and those tagged 2 moved as one body. The undoped stacks' and crystalline oxides' values were calculated beforehand in the DFT code, with the same PAW files. A threshold shift is the vacuum step of a blank, which is the same stack with a layer of HfO₂, less this stack's. In trials with Tc alone, no chain of bonds joined the silica to the hafnia in 8 of 11 cells. The shift of such a cell is that of two separate faces with the oxide between them, and not of a bonded gate stack.", "check_against_measurements": "This method missed its check: for six elements, differences between mean shifts were 0.32 V off, where 0.25 was allowed and predicting no change gives 0.44. That supports a large change's direction, and not its size. The other quantities are unchecked. Measured with Sc alone, in other stacks: −0.05 V for a whole film of its oxide, with fixed charge taken out (Adachi et al., ECS Transactions 11(4), 157, 2007). No measured shift was compared for Tc.", "limits": "There is no silicon channel, gate metal or fixed charge, and the layer was put at the interface by hand. The potentials have no explicit long-range electrostatics. PET-MAD's energies favour large dipoles more than r²SCAN's do, so it probably exaggerates differences between layers. The slab's free faces can set its gap. The melt's height is fixed by an assumed volume for each oxide, which the added thickness mostly repeats.", "note": "This is one small glass. Its step scatters from glass to glass by 0.6 to 1.2 V, depending on the layer, so only the mean of many is a prediction. A state's shares are as the DFT code divides it among the atoms, and another division would give other shares.", "zero_of_the_shifts": "The blank only adds HfO₂ to HfO₂, which should shift nothing, yet its vacuum step lies 0.26 ± 0.05 V from that of the stack with no layer, for an unknown cause. So the zero of these shifts is unsure by about that much, and those from the blank were mostly more negative than the measured ones. This layer's mean shift is negative from the blank and positive from the stack with no layer, so the calculation doesn't show which way it moves a threshold.", "threshold_shift_of_all_cells_V": {"mean": -0.241, "standard_error": 0.084, "cells": 105, "mean_from_the_stack_with_no_layer": 0.039}, "r2SCAN": {"vacuum_step_hafnia_less_silica_eV": -1.928, "slab_gap_eV": 1.361, "highest_filled_state_shares": {"O": 0.92, "Si": 0.01, "Hf": 0.01, "Sc": 0.05, "Tc": 0.01}, "lowest_empty_state_shares": {"O": 0.48, "Si": 0.0, "Hf": 0.03, "Sc": 0.0, "Tc": 0.5}, "threshold_shift_V": 0.07, "largest_force_left_eV_per_angstrom": 0.088, "dopants": {"Sc": {"effective_coordination_number": 4.8, "oxygen_bond_angstrom": 2.059, "share_of_its_oxygens_on_Si": 0.16, "share_of_its_oxygens_on_Hf": 0.63}, "Tc": {"effective_coordination_number": 4.07, "oxygen_bond_angstrom": 1.732, "share_of_its_oxygens_on_Si": 0.0, "share_of_its_oxygens_on_Hf": 0.53}}, "Si_O_Si_bridges": 47, "oxygens_on_one_Si": 2, "O_O_bonds": 0}, "structure_from_the_learned_potentials": {"cell_angstrom": [10.5, 10.5, 31.0], "elements": "O O Si O Si O O O O O Si Si O O O O O O O Si O O Si O O O O O Si O O O O Si O Si O Si O O Si O O O Si O O O Si O Si Si Si Si Si O O O O O O O O O Si Si Si Si O Si O Si Hf O O O Hf Hf O O O O O O Hf Hf O O O O O O O O O O O O O O O Hf Hf O O Hf Hf O O Hf Hf O O O Hf O O Hf Hf Hf O Hf O O O O O Hf O O Hf Hf O Hf O O O O Hf Hf O O Hf Hf O Sc Tc O O O O Tc O Tc O O O Sc O Tc O O O O O O Sc O Sc O O O", "tags": "0001001101111000001110110011010100000101011001001011111111001111100000001122122121212221211112212222221121111222212211221121211222112111121211121111111111111111111111111111", "positions_angstrom": [[3.497, 2.172, 6.492], [4.709, 10.22, 8.819], [0.591, 2.062, 8.854], [7.445, 2.572, 9.635], [2.102, 1.363, 6.502], [1.678, 7.81, 5.395], [0.683, 1.99, 10.454], [3.619, 3.711, 12.45], [9.574, 1.588, 8.511], [8.582, 0.376, 10.673], [6.951, 4.083, 10.062], [0.256, 5.544, 11.993], [5.552, 4.041, 10.915], [1.025, 2.388, 5.837], [9.637, 4.157, 6.585], [4.038, 8.484, 6.047], [7.383, 0.137, 8.462], [5.687, 0.768, 6.652], [5.042, 7.814, 10.784], [4.419, 4.897, 11.685], [0.124, 6.027, 10.431], [10.448, 8.305, 9.128], [4.638, 1.026, 9.819], [7.962, 4.663, 11.158], [1.365, 6.654, 7.775], [8.922, 6.267, 8.206], [8.445, 7.554, 10.502], [2.378, 7.903, 10.04], [2.509, 8.99, 6.153], [9.073, 9.162, 12.571], [2.26, 10.498, 5.627], [3.394, 1.544, 10.733], [4.19, 7.248, 8.423], [8.236, 1.189, 9.33], [9.948, 6.637, 5.86], [6.011, 10.142, 7.794], [7.526, 5.428, 6.166], [3.814, 7.144, 9.966], [5.747, 3.474, 6.567], [5.18, 9.148, 12.918], [4.978, 2.168, 7.107], [9.43, 6.408, 12.676], [1.432, 5.749, 13.041], [4.911, 2.234, 8.75], [9.001, 5.64, 6.714], [7.06, 7.424, 12.698], [5.216, 6.1, 6.527], [1.629, 1.094, 8.051], [0.393, 2.321, 12.008], [0.963, 3.523, 8.214], [5.495, 7.628, 12.336], [9.587, 6.962, 9.523], [5.619, 0.194, 12.537], [3.346, 2.112, 12.279], [8.533, 7.686, 12.108], [3.561, 5.642, 10.515], [9.904, 4.392, 14.531], [1.793, 1.988, 12.779], [6.573, 4.87, 8.62], [2.074, 9.091, 7.705], [7.18, 0.456, 12.999], [5.714, 0.555, 10.95], [9.716, 1.396, 12.698], [4.452, 1.21, 13.108], [8.636, 0.224, 12.265], [6.244, 4.941, 7.013], [4.938, 7.596, 7.055], [1.471, 7.997, 8.701], [6.199, 8.6, 7.327], [1.042, 6.544, 6.176], [1.518, 5.007, 5.892], [0.704, 3.779, 6.612], [7.858, 6.352, 20.086], [2.857, 5.049, 19.811], [6.312, 6.567, 23.79], [9.812, 4.044, 23.6], [4.585, 1.173, 20.242], [8.061, 5.452, 24.082], [8.057, 9.331, 25.536], [6.183, 7.613, 19.847], [6.312, 4.043, 23.598], [7.99, 5.212, 21.886], [2.811, 6.566, 23.792], [8.229, 7.959, 21.241], [4.561, 5.452, 24.082], [1.06, 0.204, 24.068], [8.064, 6.892, 25.602], [1.01, 2.718, 21.276], [9.81, 1.323, 23.782], [2.9, 7.622, 19.976], [4.486, 5.186, 21.917], [7.038, 4.061, 14.578], [4.457, 2.638, 21.707], [4.559, 9.332, 25.54], [4.561, 6.891, 25.605], [1.131, 5.156, 21.927], [6.308, 9.295, 23.587], [4.559, 4.078, 25.551], [9.811, 6.569, 23.78], [4.559, 1.636, 25.597], [9.811, 9.298, 23.585], [6.312, 8.041, 25.173], [6.286, 3.758, 21.502], [7.972, 10.438, 21.951], [2.811, 9.292, 23.586], [6.928, 3.248, 16.297], [8.029, 1.241, 20.37], [6.289, 2.346, 20.032], [6.346, 10.349, 19.901], [1.06, 5.452, 24.081], [9.811, 8.04, 25.167], [1.062, 4.078, 25.553], [1.06, 1.635, 25.599], [9.803, 5.571, 20.081], [2.811, 8.041, 25.173], [2.81, 1.319, 23.781], [8.119, 2.694, 21.807], [4.545, 6.499, 20.296], [9.811, 2.785, 25.18], [6.31, 2.785, 25.179], [4.845, 0.779, 18.091], [2.774, 9.04, 21.452], [8.06, 4.078, 25.555], [0.686, 7.413, 18.364], [2.809, 4.042, 23.597], [9.096, 2.388, 16.312], [2.346, 4.218, 16.424], [4.559, 0.203, 24.066], [1.056, 6.891, 25.602], [6.31, 1.319, 23.784], [1.138, 1.128, 20.071], [9.765, 4.013, 21.428], [8.06, 1.636, 25.601], [2.801, 3.798, 21.428], [1.151, 0.016, 21.926], [4.595, 7.92, 21.783], [4.597, 10.435, 21.877], [1.059, 9.331, 25.539], [3.467, 4.017, 17.939], [8.06, 0.206, 24.067], [6.212, 5.106, 19.993], [9.846, 0.179, 20.056], [6.351, 8.995, 21.419], [2.811, 2.785, 25.176], [4.193, 6.094, 17.944], [8.428, 4.487, 13.259], [6.424, 0.274, 17.561], [8.0, 4.016, 17.822], [9.278, 2.897, 19.669], [5.166, 3.533, 17.112], [4.853, 6.145, 12.702], [9.681, 3.118, 17.769], [0.919, 8.008, 21.453], [3.831, 7.287, 16.621], [3.078, 2.533, 19.484], [6.524, 1.165, 16.04], [0.049, 4.506, 17.376], [1.205, 6.461, 20.274], [7.899, 0.97, 18.227], [9.86, 7.636, 17.285], [6.551, 9.147, 17.224], [3.695, 8.832, 17.261], [8.445, 7.012, 18.112], [2.36, 6.908, 15.82], [10.393, 3.894, 12.022], [2.801, 10.473, 19.965], [9.848, 9.255, 21.563], [5.065, 7.268, 15.482], [1.055, 5.193, 15.024], [0.515, 1.965, 18.214], [9.661, 9.273, 16.986], [10.169, 6.843, 15.798]]}, "structure_after_r2SCAN": {"cell_angstrom": [10.5, 10.5, 31.0], "elements": "O O Si O Si O O O O O Si Si O O O O O O O Si O O Si O O O O O Si O O O O Si O Si O Si O O Si O O O Si O O O Si O Si Si Si Si Si O O O O O O O O O Si Si Si Si O Si O Si Hf O O O Hf Hf O O O O O O Hf Hf O O O O O O O O O O O O O O O Hf Hf O O Hf Hf O O Hf Hf O O O Hf O O Hf Hf Hf O Hf O O O O O Hf O O Hf Hf O Hf O O O O Hf Hf O O Hf Hf O Sc Tc O O O O Tc O Tc O O O Sc O Tc O O O O O O Sc O Sc O O O", "tags": "0001001101111000001110110011010100000101011001001011111111001111100000001122122121212221211112212222221121111222212211221121211222112111121211121111111111111111111111111111", "positions_angstrom": [[3.497, 2.172, 6.492], [4.709, 10.22, 8.819], [0.591, 2.062, 8.854], [7.447, 2.569, 9.653], [2.102, 1.363, 6.502], [1.678, 7.81, 5.395], [0.696, 1.959, 10.45], [3.63, 3.714, 12.434], [9.574, 1.588, 8.511], [8.578, 0.384, 10.676], [6.952, 4.085, 10.025], [0.213, 5.529, 11.888], [5.598, 4.051, 10.947], [1.025, 2.388, 5.837], [9.637, 4.157, 6.585], [4.038, 8.484, 6.047], [7.383, 0.137, 8.462], [5.687, 0.768, 6.652], [5.028, 7.827, 10.782], [4.432, 4.9, 11.677], [0.097, 6.02, 10.347], [10.448, 8.305, 9.128], [4.632, 1.026, 9.811], [7.995, 4.746, 11.034], [1.365, 6.654, 7.775], [8.922, 6.267, 8.206], [8.418, 7.615, 10.453], [2.374, 7.892, 10.043], [2.509, 8.99, 6.153], [9.041, 9.19, 12.57], [2.26, 10.498, 5.627], [3.391, 1.543, 10.728], [4.19, 7.248, 8.423], [8.236, 1.189, 9.33], [9.948, 6.637, 5.86], [6.011, 10.142, 7.794], [7.526, 5.428, 6.166], [3.81, 7.142, 9.96], [5.747, 3.474, 6.567], [5.213, 9.169, 12.899], [4.978, 2.168, 7.107], [9.434, 6.462, 12.572], [1.399, 5.772, 12.911], [4.911, 2.234, 8.75], [9.001, 5.64, 6.714], [7.064, 7.392, 12.66], [5.216, 6.1, 6.527], [1.629, 1.094, 8.051], [0.389, 2.331, 11.988], [0.963, 3.523, 8.214], [5.49, 7.638, 12.326], [9.564, 6.985, 9.496], [5.622, 0.222, 12.525], [3.336, 2.122, 12.266], [8.523, 7.733, 12.052], [3.588, 5.628, 10.492], [9.693, 4.52, 14.338], [1.786, 2.012, 12.772], [6.573, 4.87, 8.62], [2.074, 9.091, 7.705], [7.176, 0.51, 12.993], [5.715, 0.571, 10.941], [9.726, 1.403, 12.696], [4.443, 1.22, 13.099], [8.632, 0.257, 12.265], [6.244, 4.941, 7.013], [4.938, 7.596, 7.055], [1.471, 7.997, 8.701], [6.199, 8.6, 7.327], [1.042, 6.544, 6.176], [1.518, 5.007, 5.892], [0.704, 3.779, 6.612], [7.412, 6.627, 19.662], [2.431, 5.326, 19.404], [5.861, 6.85, 23.36], [9.361, 4.327, 23.17], [4.141, 1.448, 19.84], [7.611, 5.734, 23.652], [7.607, 9.613, 25.106], [5.741, 7.892, 19.433], [5.861, 4.325, 23.168], [7.543, 5.502, 21.452], [2.36, 6.849, 23.362], [7.792, 8.243, 20.791], [4.11, 5.735, 23.652], [0.609, 0.487, 23.638], [7.614, 7.174, 25.172], [0.583, 2.998, 20.891], [9.36, 1.606, 23.352], [2.46, 7.902, 19.544], [4.045, 5.466, 21.501], [6.739, 4.248, 14.287], [4.017, 2.915, 21.304], [4.108, 9.614, 25.11], [4.111, 7.174, 25.175], [0.685, 5.447, 21.49], [5.858, 9.578, 23.156], [4.109, 4.36, 25.121], [9.361, 6.852, 23.35], [4.108, 1.919, 25.167], [9.361, 9.58, 23.154], [5.861, 8.324, 24.742], [5.84, 4.038, 21.083], [7.52, 10.72, 21.517], [2.36, 9.575, 23.156], [6.574, 3.402, 15.962], [7.606, 1.536, 19.952], [5.845, 2.618, 19.629], [5.915, 10.626, 19.452], [0.609, 5.735, 23.651], [9.361, 8.322, 24.737], [0.611, 4.361, 25.123], [0.61, 1.918, 25.169], [9.354, 5.843, 19.652], [2.36, 8.324, 24.743], [2.36, 1.601, 23.35], [7.68, 2.988, 21.381], [4.104, 6.788, 19.893], [9.36, 3.068, 24.75], [5.86, 3.067, 24.748], [4.373, 0.994, 17.692], [2.319, 9.312, 21.024], [7.609, 4.36, 25.124], [0.175, 7.799, 17.984], [2.359, 4.325, 23.167], [8.717, 2.604, 15.916], [2.043, 4.396, 16.122], [4.109, 0.485, 23.636], [0.606, 7.173, 25.172], [5.86, 1.602, 23.354], [0.685, 1.404, 19.687], [9.335, 4.3, 21.006], [7.61, 1.918, 25.17], [2.36, 4.08, 21.028], [0.694, 0.29, 21.504], [4.148, 8.205, 21.364], [4.168, 10.709, 21.448], [0.609, 9.613, 25.109], [3.147, 4.248, 17.618], [7.61, 0.488, 23.637], [5.765, 5.376, 19.565], [9.403, 0.442, 19.63], [5.912, 9.277, 20.989], [2.36, 3.067, 24.746], [3.845, 6.354, 17.571], [8.241, 4.657, 13.084], [5.971, 0.509, 17.204], [7.655, 4.221, 17.483], [8.933, 3.121, 19.278], [4.84, 3.742, 16.793], [4.846, 6.157, 12.688], [9.318, 3.36, 17.353], [0.477, 8.281, 21.016], [3.532, 7.544, 16.247], [2.644, 2.799, 19.109], [6.069, 1.345, 15.657], [-0.284, 4.759, 17.054], [0.76, 6.738, 19.827], [7.444, 1.279, 17.816], [9.378, 7.9, 16.854], [6.128, 9.376, 16.908], [3.371, 9.09, 16.862], [7.971, 7.222, 17.648], [2.068, 7.157, 15.445], [10.38, 3.891, 11.93], [2.347, 10.754, 19.561], [9.398, 9.522, 21.132], [4.811, 7.5, 15.161], [0.804, 5.387, 14.826], [0.131, 2.211, 17.785], [9.085, 9.504, 16.472], [9.797, 7.055, 15.429]]}, "run_times": ["melt and quench of 2 cells with the learned potential PET-MAD, 64 runs (172 atoms): 2,296 to 7,483 s each on 4 vCPUs (AMD EPYC, Intel Xeon).", "r²SCAN relaxation, 128 runs (172 atoms): 174 to 1,281 s each on 16 vCPUs (AMD EPYC, Intel Xeon).", "HSE06 single point, 4 runs (172 atoms): 741 to 2,002 s each on 16 vCPUs (AMD EPYC, Intel Xeon)."]}